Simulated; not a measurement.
{"formula": "MgNiSb", "space_group": "F-43m", "property": "phonon-limited electrical resistivity", "method": {"name": "Harmonic phonons and their coupling to the electrons by linear response in r²SCAN, without spin–orbit coupling, and then the Boltzmann equation, whose result our own script scales to the converged plasma energy", "program": "dft", "known_error": "In our tests it gave 0.35 to 1.6 times the measured resistivities of 37 compounds, and typically 0.85 times."}, "notes": ["The mesh of phonons stands for a supercell 13 Å wide. The electrons' smearing of 0.4 eV, with which the phonons were calculated, can hide a weak charge-density wave. For the sums over the Fermi surface, the phonons and their coupling were interpolated onto a much denser mesh.", "The wire is a square one along an edge of the cubic cell, whose walls scatter every electron diffusely. Wires in other directions may differ: in our two tests on cubic metals, they gave up to 7% more in NiAl, and about twice as much in ReO₃.", "In our tests on 20 superconductors, λ in r²SCAN was typically 1.5 times the value inferred from experiment."], "structure": {"cell": {"a": 6.033}, "sites": [["Mg", "4a", 0, 0, 0], ["Ni", "4c", 0.25, 0.25, 0.25], ["Sb", "4b", 0.5, 0.5, 0.5]], "relaxed_in": "r²SCAN", "starting_structure": "a calculated one from the Materials Project"}, "values": {"resistivity_300K_microohm_cm": 8.6, "resistivity_rise_300K_percent_per_K": 0.37, "resistivity_77K_microohm_cm": 1.2, "resistivity_of_8nm_wire_along_best_of_three_axes_300K_microohm_cm": 19, "current_weighted_mean_free_path_300K_nm": 13, "drude_lifetime_300K_fs": 16, "electronic_thermal_conductivity_by_wiedemann_franz_300K_W_per_m_K": 85, "plasma_energy_eV": 5.9, "root_mean_square_fermi_speed_1e6_m_per_s": 0.72, "states_of_both_spins_at_fermi_level_per_eV_per_atom": 0.47, "electron_phonon_coupling_lambda": 0.27, "transport_electron_phonon_coupling": 0.26, "phonon_energy_below_which_half_of_the_transport_coupling_lies_meV": 19, "phonon_energy_below_which_half_of_the_resistivity_at_77K_lies_meV": 17}, "ground_state": {"method": "r²SCAN", "program": "dft", "energy_above_hull_meV_per_atom": 0, "magnetic_order": "none"}, "notes_on_the_results": {"notes": ["In μΩ cm, the resistivity is 1207 times the transport coupling, λ_tr, over the square of the plasma energy in eV, times 0.95 for how fully 300 K excites the phonons, and times 0.99 for the rest: the current favours the states that scatter least, and the bands change within kT of the Fermi level. The rise with temperature and the value at 77 K are by Ziman's formula, which at 77 K lay 10 to 80% above the full Boltzmann equation in our tests.", "The mean free path isn't scaled to the converged plasma energy, and its convergence with the mesh for the Fermi surface wasn't checked. With an eighth of the points on the mesh for the Fermi surface, the resistivity comes out 2% lower, and the wire's differs by under 1%. The full mesh's density of states is within 3% of the converged one. The phonons' own mesh wasn't refined. The phonons were calculated directly at none of the wavevectors that would double the primitive cell, so an instability there could be missed."]}, "run_times": {"this_property": ["r²SCAN single point (3 atoms, 6×6×6 k-mesh): 5 s on 4 vCPUs (AMD EPYC).", "r²SCAN relaxation, 2 runs (3 atoms): 6 s (9×9×9 k-mesh, 4 steps) and 13 s (16×16×16 k-mesh, 3 steps) on 4 vCPUs (AMD EPYC).", "r²SCAN DFPT electron–phonon coupling with its ground state, Boltzmann resistivity and Eliashberg equations (3 atoms, 9×9×9 k-mesh, 3×3×3 q-mesh, 24×24×24 fine k- and q-mesh): 7.3 min on 16 vCPUs (AMD EPYC).", "Together these used 2.0 vCPU-hours."]}}